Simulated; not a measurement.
{"formula": "Sc4PtGaO", "space_group": "Cmcm", "property": "plasma frequency and Fermi velocity", "method": {"name": "r²SCAN", "program": "The DFT code and BoltzTraP2 26.3.1", "known_error": "In our tests on 28 metals, its plasma frequencies missed the measured ones by 13% in the median and were mostly too high, most of all in the magnets Fe and FeSn, at 1.7 and 2.6 times the measured."}, "notes": ["BoltzTraP2 interpolated the bands from 150 irreducible k-points. The sums over the Fermi surface are at 300 K, without spin–orbit coupling. The plasma frequency is Drude's, unscreened. All electrons are taken to have one mean free path λ, which isn't calculated. Correlations that make electrons heavier are left out."], "structure": {"cell": {"a": 6.064, "b": 13.814, "c": 6.047}, "sites": [["Sc", "4c", 0, 0.0666, 0.25], ["Sc", "4c", 0, 0.4208, 0.25], ["Sc", "8d", 0.25, 0.25, 0], ["Pt", "4c", 0, 0.8805, 0.25], ["Ga", "4c", 0, 0.6181, 0.25], ["O", "4c", 0, 0.2537, 0.25]], "relaxed_in": "r²SCAN", "starting_structure": "a calculated one from the Alexandria database"}, "values": {"plasma_frequency_eV": 2.28, "rms_fermi_velocity_1e5_m_per_s": 2.56, "resistivity_times_mean_free_path_1e-16_ohm_m2": 27.6, "lowest_plasma_frequency_eV": 1.06, "highest_plasma_frequency_eV": 2.73, "resistivity_times_mean_free_path_along_best_axis_1e-16_ohm_m2": 19.4, "resistivity_times_mean_free_path_along_worst_axis_1e-16_ohm_m2": 96.9}, "ground_state": {"method": "r²SCAN", "program": "dft", "energy_above_hull_meV_per_atom": 91, "magnetic_order": "none"}, "notes_on_the_results": {"notes": ["The plasma frequency is 2.73 eV along a, 2.65 along c and 1.06 along b, with a root mean square of 2.28. On their own k-mesh, these sums have 0.55 states per eV and atom at the Fermi level.", "The resistivity times λ is 19.4 × 10⁻¹⁶ Ω m² along a, 21.3 along c and 96.9 along b, with a harmonic mean of 27.6."]}, "run_times": {"this_property": ["r²SCAN single point with band energies, 3 runs (14 atoms, 200 k-points): from 11 s (bands at 62 k-points) to 28 s (bands at 320 k-points) on 16 vCPUs (AMD EPYC), summing to 56 s.", "BoltzTraP2, band interpolation and Boltzmann transport, 2 runs (14 atoms, 6 bands): 3 s (62 irreducible k-points) and 4 s (150 irreducible k-points) on 4 vCPUs (AMD EPYC).", "Together these used 15 vCPU-minutes."]}}